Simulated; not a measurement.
{"formula": "Mg6Rh5Pt", "space_group": "Immm", "property": "orbital make-up of the electronic states", "method": {"name": "r²SCAN, with Löwdin's projections of the states", "program": "our DFT code", "known_error": "In our tests on 61 crystals, our DFT code and VASP agreed within 0.05 eV on a centre and 1 point on a share nine times in ten, but another choice of orbitals often changes a share by 10 to 60% of itself, and typically moves a centre by 0.1 eV, or by 0.3 for an early metal's d and 0.7 for a metal's p."}, "notes": ["Our DFT code projects the states on free atoms' orbitals, made orthogonal by Löwdin's method, and our own script averages over energy, so counts and shares are approximate.", "A shell's centre is the mean energy of the middle 80% of its filled states, over all its element's atoms, and its marks are the means around their 10% and 90% points. Its count includes its share of the bonds, so a formally empty shell has one too.", "Energies are from the Fermi level, and states are counted down to −12 eV. A shell may have gaps between its marks, so its centre is a mean and needn't be a level. Weight in a distant band can pull a mark far out, and the centre too.", "Densities of states are of both spins, and are converged to about 5%, except beside narrow peaks and in dips. Those at the Fermi level are averaged over about 0.1 eV, so beside a steep edge they take in its tail.", "The rest of the states lies in shells that aren't named, such as most elements' outer s, or in no orbital, as between the atoms. Most metals' empty p shells aren't projected on, so their neighbours' counts and shares take in part of that weight.", "These states are calculated without spin–orbit coupling, which would split Pt 5d."], "values": {"filled_shells": {"Rh 4d": {"electrons_per_atom": 8.9, "centre_eV": -1.74, "lower_mark_eV": -3.4, "upper_mark_eV": -0.6}, "Pt 5d": {"electrons_per_atom": 9.4, "centre_eV": -3.11, "lower_mark_eV": -4.2, "upper_mark_eV": -1.3}}, "states_at_the_fermi_level_per_eV_per_atom": 0.4, "mean_states_per_eV_per_atom_in_ranges_from_the_fermi_level": {"−1.5 to 0 eV": 1.34, "−0.3 to 0 eV": 0.47, "0 to 0.3 eV": 0.39, "0 to 1.5 eV": 0.24}, "shares_at_the_fermi_level_percent": {"Rh 4d": 57, "Pt 5d": 4, "the rest": 39}, "states_at_the_fermi_level_per_eV_per_atom_of_its_element": {"Rh 4d": 0.55, "Pt 5d": 0.21}}, "structure": {"cell": {"a": 4.377, "b": 6.191, "c": 13.131}, "sites": [["Mg", "4g", 0, 0.2458, 0], ["Mg", "8l", 0, 0.2521, 0.3323], ["Rh", "2b", 0, 0.5, 0.5], ["Rh", "4i", 0, 0, 0.1676], ["Rh", "4j", 0.5, 0, 0.3347], ["Pt", "2c", 0.5, 0.5, 0]], "relaxed_in": "r²SCAN", "starting_structure": "a calculated one from the Alexandria database"}, "ground_state": {"method": "r²SCAN", "program": "our DFT code", "energy_above_hull_meV_per_atom": 0, "magnetic_order": "none"}, "notes_on_the_results": {"notes": ["Within 1.5 eV of the Fermi level the density of states, per eV and atom and averaged over about 0.1 eV, is highest (2.12) at −1.00 eV. It stays above half of that from −1.93 to −0.38 eV, which reaches beyond those 1.5 eV. Within 1.5 eV of the Fermi level it is lowest (0.14) at +1.10 eV."]}, "run_times": {"this_property": ["Our DFT code, r²SCAN single point with density of states (12 atoms, 9×9×9 k-mesh, 16×16×16 k-mesh for the density of states): 1.8 min on 16 vCPUs (Intel Xeon)."]}}